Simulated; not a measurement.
{"series": "N at the O vacancy of amorphous SiO₂ in a stack of monoclinic HfO₂(001) on amorphous SiO₂, by its depth at interface 1, monoclinic HfO₂(001) under amorphous SiO₂", "what_changes": "its depth, and with it the local bonds and strain, which differ from site to site", "about": "These values are gathered from the members' own records, and the series may have further members that aren't given here. A pair of members is compared in the methods that have both. The methods disagree on it if two put it in opposite orders, each by more than any stated margin, and it's otherwise too close to tell if one is within that margin. Signs are counted likewise. A percentage is null where the mean size is within the margin. Agreement between methods doesn't show that they're right.", "quantities": [{"quantity": "the binding energy against the free atoms or radicals, in eV, with the Fermi level at mid-gap in monoclinic HfO₂"}, {"quantity": "the energy that passivation takes up, in eV, with atoms exchanged with their elements and the Fermi level at mid-gap in monoclinic HfO₂"}, {"quantity": "the level +5/+4 with the passivant, in eV over the valence edge of monoclinic HfO₂", "methods_and_checks": ["Plane-wave PAW DFT, with waves that fade out about a cutoff of 510 eV and end at 561, the one k-point (¼, ¼, ¼) and 0.01 eV of Gaussian smearing. The meta-GGA r²SCAN and the screened hybrid HSE06 each relaxed all the atoms, at a fixed lattice. The learned potential PET-MAD proposed the forms. Each defect is in its lowest held charge, and a group such as OH is whole unless a note says otherwise. A layer's band edges are calculated apart, in the same functional on a k-mesh, and lined up by the potential at its inner atoms. They are the bulk material's, and lack a thin layer's confinement, though a monolayer's are those of the lone sheet. A crystal's have r²SCAN's shift from spin–orbit coupling, which nothing else has, and a glass's lie in the tails of its bands. Against 10 measured activation energies of H₂'s reaction with dangling bonds and of the H's loss, with zero-point terms, HSE06 was 0.35 eV off on average (16% of their size). That missed our marks, but beat predicting no change between like cases. The others' mean misses were: HISS 0.36 eV (17%), r²SCAN 0.39 eV (18%). At the Si and Ge of a channel, its barriers counted from H₂ in the gas were on average 0.33 eV too low (21%), and its energies to free an H atom 0.48 eV too high (18%). Some of the measured barriers count from H₂ dissolved in the oxide, which could move that first error by 0.1 eV (6%) either way. Those are all in Si, SiGe, SiC or SiO₂, and no other material's, passivant's or step's energy was checked. r²SCAN's anharmonic X–H stretches were on average 2.6% from 12 measured ones, some of them on free surfaces. That failed our check, as it did no better between like cases than predicting no change. Against 10 measured levels of dangling bonds at Si and SiC under SiO₂, HSE06 was 0.58 eV off on average (28% of the gap). That failed our check, as it did no better between like cases than predicting no change. On Si its +1/0 levels were on average 0.31 eV too low (28%), and its 0/−1 levels 0.13 eV too high (12%). On SiC those of a C adatom over a second-layer C, which may not be the measured centre, were 2.01 eV too high (62%). Against 46 measured levels of main-group defects in bulk crystals, placed in the middle of such stacks' channels, HSE06 gave a value for 43, and was 0.13 eV off on average (7% of the gap). That missed our marks, but beat predicting no change between like cases. Against 24 measured levels of transition metals placed likewise, HSE06 was 0.18 eV off on average (13% of the gap). That passed our check. Against 9 measured levels in insulators, which are less surely assigned, HSE06 gave a value for 7, and was 0.54 eV off on average (8% of the insulator's calculated gap), mostly too low. That missed our marks, but beat predicting no change between like cases. Against 36 measured valence offsets at insulators, HSE06 was 0.73 eV off on average (36% of their size), mostly too low. That missed our marks, but beat predicting no change between like cases. HSE06's isotropic hyperfine couplings were a median of 22% from 9 measured ones. That missed our marks, but beat predicting no change between like cases. For monoclinic HfO₂(001) on amorphous SiO₂, the HSE06 barrier for holes from monoclinic HfO₂ into amorphous SiO₂, as a mean over its interfaces, is 0.44 eV (43%) under the median of 2 laboratories' measurements."], "members": [{"member": "at a depth of -0.2 Å (O227, which was bonded to two Hf and one Si)", "note": "In HSE06 these two charges are never the lowest together. In HSE06's charge +5, +4, +3 and +1 the passivated vacancy has moved or spread, by the test that the bare one has. Such a charge's energies and levels include that rearrangement. Bare: In r²SCAN the search found a lower electronic state for charge −2, whose energy is given without a relaxation of its own. Bare: In HSE06's charge +2 every held start rebonded, so that the defect left the site at which it was made, or spread into the glass. A level to a charge that stayed includes that rearrangement, which needn't be undone when the carrier returns. Bare: In charge +2 the atoms ended in different forms in HSE06 and r²SCAN, so part of their difference is one of structure. With the passivant: In HSE06 the search found a lower electronic state for charge +3, whose energy is given without a relaxation of its own. With the passivant: In r²SCAN the search found a lower electronic state for charge +3, whose energy is given without a relaxation of its own. With the passivant: In HSE06 these atoms have left their sites in the clean stack, by up to 2.5 Å: in charge +5 and +4, N268, O138, O233, O244 and O249; in charge +3, N268, O138, O233 and O244; in charge +2, O138, O233 and O244; in charge +1, O138. The energies and levels of such a charge include that rearrangement. With the passivant: In HSE06's charge +5 the stack has rebonded well beyond the defect, and an atom over 5 Å away has moved by over 1 Å. Its energy and levels include that rearrangement. ", "HSE06": 1.94, "HISS": 2.33, "TASK": 1.6, "r²SCAN": 1.15}, {"member": "at a depth of 0.6 Å (O266, which was bonded to one Hf and one Si)", "note": "In HSE06's charge +5 the passivant has left the vacancy's neighbours, and bonds only to O138 and O255. That charge's energies and levels are those of the open vacancy with the passivant beside it. In HSE06's charge +1 the passivated vacancy has moved or spread, by the test that the bare one has. Such a charge's energies and levels include that rearrangement. Bare: In charge −1 the atoms ended in different forms in HSE06 and r²SCAN, so part of their difference is one of structure. With the passivant: In HSE06 these atoms have left their sites in the clean stack, by up to 2.5 Å: in charge +4, +3 and +2, N268; in charge +1, N268 and O255. The energies and levels of such a charge include that rearrangement. ", "HSE06": -0.13, "HISS": 0.16, "TASK": -0.27}], "agreement": {"margin": 0.05, "HISS against HSE06": {"on_each_member's_sign": {"agree": 1, "disagree": 1}, "on_each_pair's_order": {"agree": 1, "disagree": 0}, "mean_difference": 0.34, "mean_absolute_difference_as_percent_of_the_mean_size": 32.9, "mean_absolute_difference_in_changes_between_members_as_percent_of_their_mean_size": 4.8}, "TASK against HSE06": {"on_each_member's_sign": {"agree": 2, "disagree": 0}, "on_each_pair's_order": {"agree": 1, "disagree": 0}, "mean_difference": -0.24, "mean_absolute_difference_as_percent_of_the_mean_size": 23.2, "mean_absolute_difference_in_changes_between_members_as_percent_of_their_mean_size": 9.7}}}, {"quantity": "the level +4/+3 with the passivant, in eV over the valence edge of monoclinic HfO₂", "methods_and_checks": ["Plane-wave PAW DFT, with waves that fade out about a cutoff of 510 eV and end at 561, the one k-point (¼, ¼, ¼) and 0.01 eV of Gaussian smearing. The meta-GGA r²SCAN and the screened hybrid HSE06 each relaxed all the atoms, at a fixed lattice. The learned potential PET-MAD proposed the forms. Each defect is in its lowest held charge, and a group such as OH is whole unless a note says otherwise. A layer's band edges are calculated apart, in the same functional on a k-mesh, and lined up by the potential at its inner atoms. They are the bulk material's, and lack a thin layer's confinement, though a monolayer's are those of the lone sheet. A crystal's have r²SCAN's shift from spin–orbit coupling, which nothing else has, and a glass's lie in the tails of its bands. Against 10 measured activation energies of H₂'s reaction with dangling bonds and of the H's loss, with zero-point terms, HSE06 was 0.35 eV off on average (16% of their size). That missed our marks, but beat predicting no change between like cases. The others' mean misses were: HISS 0.36 eV (17%), r²SCAN 0.39 eV (18%). At the Si and Ge of a channel, its barriers counted from H₂ in the gas were on average 0.33 eV too low (21%), and its energies to free an H atom 0.48 eV too high (18%). Some of the measured barriers count from H₂ dissolved in the oxide, which could move that first error by 0.1 eV (6%) either way. Those are all in Si, SiGe, SiC or SiO₂, and no other material's, passivant's or step's energy was checked. r²SCAN's anharmonic X–H stretches were on average 2.6% from 12 measured ones, some of them on free surfaces. That failed our check, as it did no better between like cases than predicting no change. Against 10 measured levels of dangling bonds at Si and SiC under SiO₂, HSE06 was 0.58 eV off on average (28% of the gap). That failed our check, as it did no better between like cases than predicting no change. On Si its +1/0 levels were on average 0.31 eV too low (28%), and its 0/−1 levels 0.13 eV too high (12%). On SiC those of a C adatom over a second-layer C, which may not be the measured centre, were 2.01 eV too high (62%). Against 46 measured levels of main-group defects in bulk crystals, placed in the middle of such stacks' channels, HSE06 gave a value for 43, and was 0.13 eV off on average (7% of the gap). That missed our marks, but beat predicting no change between like cases. Against 24 measured levels of transition metals placed likewise, HSE06 was 0.18 eV off on average (13% of the gap). That passed our check. Against 9 measured levels in insulators, which are less surely assigned, HSE06 gave a value for 7, and was 0.54 eV off on average (8% of the insulator's calculated gap), mostly too low. That missed our marks, but beat predicting no change between like cases. Against 36 measured valence offsets at insulators, HSE06 was 0.73 eV off on average (36% of their size), mostly too low. That missed our marks, but beat predicting no change between like cases. HSE06's isotropic hyperfine couplings were a median of 22% from 9 measured ones. That missed our marks, but beat predicting no change between like cases. For monoclinic HfO₂(001) on amorphous SiO₂, the HSE06 barrier for holes from monoclinic HfO₂ into amorphous SiO₂, as a mean over its interfaces, is 0.44 eV (43%) under the median of 2 laboratories' measurements."], "members": [{"member": "at a depth of -0.2 Å (O227, which was bonded to two Hf and one Si)", "note": "In HSE06 these two charges are never the lowest together. In HSE06's charge +5, +4, +3 and +1 the passivated vacancy has moved or spread, by the test that the bare one has. Such a charge's energies and levels include that rearrangement. Bare: In r²SCAN the search found a lower electronic state for charge −2, whose energy is given without a relaxation of its own. Bare: In HSE06's charge +2 every held start rebonded, so that the defect left the site at which it was made, or spread into the glass. A level to a charge that stayed includes that rearrangement, which needn't be undone when the carrier returns. Bare: In charge +2 the atoms ended in different forms in HSE06 and r²SCAN, so part of their difference is one of structure. With the passivant: In HSE06 the search found a lower electronic state for charge +3, whose energy is given without a relaxation of its own. With the passivant: In r²SCAN the search found a lower electronic state for charge +3, whose energy is given without a relaxation of its own. With the passivant: In HSE06 these atoms have left their sites in the clean stack, by up to 2.5 Å: in charge +5 and +4, N268, O138, O233, O244 and O249; in charge +3, N268, O138, O233 and O244; in charge +2, O138, O233 and O244; in charge +1, O138. The energies and levels of such a charge include that rearrangement. With the passivant: In HSE06's charge +5 the stack has rebonded well beyond the defect, and an atom over 5 Å away has moved by over 1 Å. Its energy and levels include that rearrangement. ", "HSE06": 0.83, "HISS": 1.38, "TASK": 0.05, "r²SCAN": -0.02}, {"member": "at a depth of 0.6 Å (O266, which was bonded to one Hf and one Si)", "note": "In HSE06's charge +5 the passivant has left the vacancy's neighbours, and bonds only to O138 and O255. That charge's energies and levels are those of the open vacancy with the passivant beside it. In HSE06's charge +1 the passivated vacancy has moved or spread, by the test that the bare one has. Such a charge's energies and levels include that rearrangement. Bare: In charge −1 the atoms ended in different forms in HSE06 and r²SCAN, so part of their difference is one of structure. With the passivant: In HSE06 these atoms have left their sites in the clean stack, by up to 2.5 Å: in charge +4, +3 and +2, N268; in charge +1, N268 and O255. The energies and levels of such a charge include that rearrangement. ", "HSE06": 0.63, "HISS": 1.14, "TASK": 0.0}], "agreement": {"margin": 0.05, "HISS against HSE06": {"on_each_member's_sign": {"agree": 2, "disagree": 0}, "on_each_pair's_order": {"agree": 1, "disagree": 0}, "mean_absolute_difference_as_percent_of_the_mean_size": 72.6, "mean_absolute_difference_in_changes_between_members_as_percent_of_their_mean_size": 20.0}, "TASK against HSE06": {"on_each_member's_sign": {"agree": 0, "disagree": 0, "too_close_to_tell": 2}, "on_each_pair's_order": {"agree": 0, "disagree": 0, "too_close_to_tell": 1}, "mean_difference": -0.705, "mean_absolute_difference_as_percent_of_the_mean_size": 96.6, "mean_absolute_difference_in_changes_between_members_as_percent_of_their_mean_size": 75.0}}}, {"quantity": "the level +3/+2 with the passivant, in eV over the valence edge of monoclinic HfO₂", "methods_and_checks": ["Plane-wave PAW DFT, with waves that fade out about a cutoff of 510 eV and end at 561, the one k-point (¼, ¼, ¼) and 0.01 eV of Gaussian smearing. The meta-GGA r²SCAN and the screened hybrid HSE06 each relaxed all the atoms, at a fixed lattice. The learned potential PET-MAD proposed the forms. Each defect is in its lowest held charge, and a group such as OH is whole unless a note says otherwise. A layer's band edges are calculated apart, in the same functional on a k-mesh, and lined up by the potential at its inner atoms. They are the bulk material's, and lack a thin layer's confinement, though a monolayer's are those of the lone sheet. A crystal's have r²SCAN's shift from spin–orbit coupling, which nothing else has, and a glass's lie in the tails of its bands. Against 10 measured activation energies of H₂'s reaction with dangling bonds and of the H's loss, with zero-point terms, HSE06 was 0.35 eV off on average (16% of their size). That missed our marks, but beat predicting no change between like cases. The others' mean misses were: HISS 0.36 eV (17%), r²SCAN 0.39 eV (18%). At the Si and Ge of a channel, its barriers counted from H₂ in the gas were on average 0.33 eV too low (21%), and its energies to free an H atom 0.48 eV too high (18%). Some of the measured barriers count from H₂ dissolved in the oxide, which could move that first error by 0.1 eV (6%) either way. Those are all in Si, SiGe, SiC or SiO₂, and no other material's, passivant's or step's energy was checked. r²SCAN's anharmonic X–H stretches were on average 2.6% from 12 measured ones, some of them on free surfaces. That failed our check, as it did no better between like cases than predicting no change. Against 10 measured levels of dangling bonds at Si and SiC under SiO₂, HSE06 was 0.58 eV off on average (28% of the gap). That failed our check, as it did no better between like cases than predicting no change. On Si its +1/0 levels were on average 0.31 eV too low (28%), and its 0/−1 levels 0.13 eV too high (12%). On SiC those of a C adatom over a second-layer C, which may not be the measured centre, were 2.01 eV too high (62%). Against 46 measured levels of main-group defects in bulk crystals, placed in the middle of such stacks' channels, HSE06 gave a value for 43, and was 0.13 eV off on average (7% of the gap). That missed our marks, but beat predicting no change between like cases. Against 24 measured levels of transition metals placed likewise, HSE06 was 0.18 eV off on average (13% of the gap). That passed our check. Against 9 measured levels in insulators, which are less surely assigned, HSE06 gave a value for 7, and was 0.54 eV off on average (8% of the insulator's calculated gap), mostly too low. That missed our marks, but beat predicting no change between like cases. Against 36 measured valence offsets at insulators, HSE06 was 0.73 eV off on average (36% of their size), mostly too low. That missed our marks, but beat predicting no change between like cases. HSE06's isotropic hyperfine couplings were a median of 22% from 9 measured ones. That missed our marks, but beat predicting no change between like cases. For monoclinic HfO₂(001) on amorphous SiO₂, the HSE06 barrier for holes from monoclinic HfO₂ into amorphous SiO₂, as a mean over its interfaces, is 0.44 eV (43%) under the median of 2 laboratories' measurements."], "members": [{"member": "at a depth of -0.2 Å (O227, which was bonded to two Hf and one Si)", "note": "In HSE06's charge +5, +4, +3 and +1 the passivated vacancy has moved or spread, by the test that the bare one has. Such a charge's energies and levels include that rearrangement. Bare: In r²SCAN the search found a lower electronic state for charge −2, whose energy is given without a relaxation of its own. Bare: In HSE06's charge +2 every held start rebonded, so that the defect left the site at which it was made, or spread into the glass. A level to a charge that stayed includes that rearrangement, which needn't be undone when the carrier returns. Bare: In charge +2 the atoms ended in different forms in HSE06 and r²SCAN, so part of their difference is one of structure. With the passivant: In HSE06 the search found a lower electronic state for charge +3, whose energy is given without a relaxation of its own. With the passivant: In r²SCAN the search found a lower electronic state for charge +3, whose energy is given without a relaxation of its own. With the passivant: In HSE06 these atoms have left their sites in the clean stack, by up to 2.5 Å: in charge +5 and +4, N268, O138, O233, O244 and O249; in charge +3, N268, O138, O233 and O244; in charge +2, O138, O233 and O244; in charge +1, O138. The energies and levels of such a charge include that rearrangement. With the passivant: In HSE06's charge +5 the stack has rebonded well beyond the defect, and an atom over 5 Å away has moved by over 1 Å. Its energy and levels include that rearrangement. ", "HSE06": 1.44, "HISS": 1.76, "TASK": 1.16, "r²SCAN": 0.57}, {"member": "at a depth of 0.6 Å (O266, which was bonded to one Hf and one Si)", "note": "In HSE06's charge +5 the passivant has left the vacancy's neighbours, and bonds only to O138 and O255. That charge's energies and levels are those of the open vacancy with the passivant beside it. In HSE06's charge +1 the passivated vacancy has moved or spread, by the test that the bare one has. Such a charge's energies and levels include that rearrangement. Bare: In charge −1 the atoms ended in different forms in HSE06 and r²SCAN, so part of their difference is one of structure. With the passivant: In HSE06 these atoms have left their sites in the clean stack, by up to 2.5 Å: in charge +4, +3 and +2, N268; in charge +1, N268 and O255. The energies and levels of such a charge include that rearrangement. ", "HSE06": 1.32, "HISS": 1.66, "TASK": 0.91, "r²SCAN": 0.57}], "agreement": {"margin": 0.05, "HISS against HSE06": {"on_each_member's_sign": {"agree": 2, "disagree": 0}, "on_each_pair's_order": {"agree": 1, "disagree": 0}, "mean_difference": 0.33, "mean_absolute_difference_as_percent_of_the_mean_size": 23.9, "mean_absolute_difference_in_changes_between_members_as_percent_of_their_mean_size": 16.7}, "TASK against HSE06": {"on_each_member's_sign": {"agree": 2, "disagree": 0}, "on_each_pair's_order": {"agree": 1, "disagree": 0}, "mean_difference": -0.345, "mean_absolute_difference_as_percent_of_the_mean_size": 25.0, "mean_absolute_difference_in_changes_between_members_as_percent_of_their_mean_size": 108.3}, "r²SCAN against HSE06": {"on_each_member's_sign": {"agree": 2, "disagree": 0}, "on_each_pair's_order": {"agree": 0, "disagree": 0, "too_close_to_tell": 1}, "mean_difference": -0.81, "mean_absolute_difference_as_percent_of_the_mean_size": 58.7, "mean_absolute_difference_in_changes_between_members_as_percent_of_their_mean_size": 100.0}}}, {"quantity": "the level +2/+1 with the passivant, in eV over the valence edge of monoclinic HfO₂", "methods_and_checks": ["Plane-wave PAW DFT, with waves that fade out about a cutoff of 510 eV and end at 561, the one k-point (¼, ¼, ¼) and 0.01 eV of Gaussian smearing. The meta-GGA r²SCAN and the screened hybrid HSE06 each relaxed all the atoms, at a fixed lattice. The learned potential PET-MAD proposed the forms. Each defect is in its lowest held charge, and a group such as OH is whole unless a note says otherwise. A layer's band edges are calculated apart, in the same functional on a k-mesh, and lined up by the potential at its inner atoms. They are the bulk material's, and lack a thin layer's confinement, though a monolayer's are those of the lone sheet. A crystal's have r²SCAN's shift from spin–orbit coupling, which nothing else has, and a glass's lie in the tails of its bands. Against 10 measured activation energies of H₂'s reaction with dangling bonds and of the H's loss, with zero-point terms, HSE06 was 0.35 eV off on average (16% of their size). That missed our marks, but beat predicting no change between like cases. The others' mean misses were: HISS 0.36 eV (17%), r²SCAN 0.39 eV (18%). At the Si and Ge of a channel, its barriers counted from H₂ in the gas were on average 0.33 eV too low (21%), and its energies to free an H atom 0.48 eV too high (18%). Some of the measured barriers count from H₂ dissolved in the oxide, which could move that first error by 0.1 eV (6%) either way. Those are all in Si, SiGe, SiC or SiO₂, and no other material's, passivant's or step's energy was checked. r²SCAN's anharmonic X–H stretches were on average 2.6% from 12 measured ones, some of them on free surfaces. That failed our check, as it did no better between like cases than predicting no change. Against 10 measured levels of dangling bonds at Si and SiC under SiO₂, HSE06 was 0.58 eV off on average (28% of the gap). That failed our check, as it did no better between like cases than predicting no change. On Si its +1/0 levels were on average 0.31 eV too low (28%), and its 0/−1 levels 0.13 eV too high (12%). On SiC those of a C adatom over a second-layer C, which may not be the measured centre, were 2.01 eV too high (62%). Against 46 measured levels of main-group defects in bulk crystals, placed in the middle of such stacks' channels, HSE06 gave a value for 43, and was 0.13 eV off on average (7% of the gap). That missed our marks, but beat predicting no change between like cases. Against 24 measured levels of transition metals placed likewise, HSE06 was 0.18 eV off on average (13% of the gap). That passed our check. Against 9 measured levels in insulators, which are less surely assigned, HSE06 gave a value for 7, and was 0.54 eV off on average (8% of the insulator's calculated gap), mostly too low. That missed our marks, but beat predicting no change between like cases. Against 36 measured valence offsets at insulators, HSE06 was 0.73 eV off on average (36% of their size), mostly too low. That missed our marks, but beat predicting no change between like cases. HSE06's isotropic hyperfine couplings were a median of 22% from 9 measured ones. That missed our marks, but beat predicting no change between like cases. For monoclinic HfO₂(001) on amorphous SiO₂, the HSE06 barrier for holes from monoclinic HfO₂ into amorphous SiO₂, as a mean over its interfaces, is 0.44 eV (43%) under the median of 2 laboratories' measurements."], "members": [{"member": "at a depth of -0.2 Å (O227, which was bonded to two Hf and one Si)", "note": "In HSE06's charge +5, +4, +3 and +1 the passivated vacancy has moved or spread, by the test that the bare one has. Such a charge's energies and levels include that rearrangement. Bare: In r²SCAN the search found a lower electronic state for charge −2, whose energy is given without a relaxation of its own. Bare: In HSE06's charge +2 every held start rebonded, so that the defect left the site at which it was made, or spread into the glass. A level to a charge that stayed includes that rearrangement, which needn't be undone when the carrier returns. Bare: In charge +2 the atoms ended in different forms in HSE06 and r²SCAN, so part of their difference is one of structure. With the passivant: In HSE06 the search found a lower electronic state for charge +3, whose energy is given without a relaxation of its own. With the passivant: In r²SCAN the search found a lower electronic state for charge +3, whose energy is given without a relaxation of its own. With the passivant: In HSE06 these atoms have left their sites in the clean stack, by up to 2.5 Å: in charge +5 and +4, N268, O138, O233, O244 and O249; in charge +3, N268, O138, O233 and O244; in charge +2, O138, O233 and O244; in charge +1, O138. The energies and levels of such a charge include that rearrangement. With the passivant: In HSE06's charge +5 the stack has rebonded well beyond the defect, and an atom over 5 Å away has moved by over 1 Å. Its energy and levels include that rearrangement. ", "HSE06": 2.05, "HISS": 2.64, "TASK": 1.53, "r²SCAN": 1.32}, {"member": "at a depth of 0.6 Å (O266, which was bonded to one Hf and one Si)", "note": "In HSE06's charge +5 the passivant has left the vacancy's neighbours, and bonds only to O138 and O255. That charge's energies and levels are those of the open vacancy with the passivant beside it. In HSE06's charge +1 the passivated vacancy has moved or spread, by the test that the bare one has. Such a charge's energies and levels include that rearrangement. Bare: In charge −1 the atoms ended in different forms in HSE06 and r²SCAN, so part of their difference is one of structure. With the passivant: In HSE06 these atoms have left their sites in the clean stack, by up to 2.5 Å: in charge +4, +3 and +2, N268; in charge +1, N268 and O255. The energies and levels of such a charge include that rearrangement. ", "HSE06": 1.75, "HISS": 2.34, "TASK": 1.43, "r²SCAN": 0.87}], "agreement": {"margin": 0.05, "HISS against HSE06": {"on_each_member's_sign": {"agree": 2, "disagree": 0}, "on_each_pair's_order": {"agree": 1, "disagree": 0}, "mean_difference": 0.59, "mean_absolute_difference_as_percent_of_the_mean_size": 31.1, "mean_absolute_difference_in_changes_between_members_as_percent_of_their_mean_size": 0.0}, "TASK against HSE06": {"on_each_member's_sign": {"agree": 2, "disagree": 0}, "on_each_pair's_order": {"agree": 1, "disagree": 0}, "mean_difference": -0.42, "mean_absolute_difference_as_percent_of_the_mean_size": 22.1, "mean_absolute_difference_in_changes_between_members_as_percent_of_their_mean_size": 66.7}, "r²SCAN against HSE06": {"on_each_member's_sign": {"agree": 2, "disagree": 0}, "on_each_pair's_order": {"agree": 1, "disagree": 0}, "mean_difference": -0.805, "mean_absolute_difference_as_percent_of_the_mean_size": 42.4, "mean_absolute_difference_in_changes_between_members_as_percent_of_their_mean_size": 50.0}}}, {"quantity": "the level +1/0 with the passivant, in eV over the valence edge of monoclinic HfO₂", "methods_and_checks": ["Plane-wave PAW DFT, with waves that fade out about a cutoff of 510 eV and end at 561, the one k-point (¼, ¼, ¼) and 0.01 eV of Gaussian smearing. The meta-GGA r²SCAN and the screened hybrid HSE06 each relaxed all the atoms, at a fixed lattice. The learned potential PET-MAD proposed the forms. Each defect is in its lowest held charge, and a group such as OH is whole unless a note says otherwise. A layer's band edges are calculated apart, in the same functional on a k-mesh, and lined up by the potential at its inner atoms. They are the bulk material's, and lack a thin layer's confinement, though a monolayer's are those of the lone sheet. A crystal's have r²SCAN's shift from spin–orbit coupling, which nothing else has, and a glass's lie in the tails of its bands. Against 10 measured activation energies of H₂'s reaction with dangling bonds and of the H's loss, with zero-point terms, HSE06 was 0.35 eV off on average (16% of their size). That missed our marks, but beat predicting no change between like cases. The others' mean misses were: HISS 0.36 eV (17%), r²SCAN 0.39 eV (18%). At the Si and Ge of a channel, its barriers counted from H₂ in the gas were on average 0.33 eV too low (21%), and its energies to free an H atom 0.48 eV too high (18%). Some of the measured barriers count from H₂ dissolved in the oxide, which could move that first error by 0.1 eV (6%) either way. Those are all in Si, SiGe, SiC or SiO₂, and no other material's, passivant's or step's energy was checked. r²SCAN's anharmonic X–H stretches were on average 2.6% from 12 measured ones, some of them on free surfaces. That failed our check, as it did no better between like cases than predicting no change. Against 10 measured levels of dangling bonds at Si and SiC under SiO₂, HSE06 was 0.58 eV off on average (28% of the gap). That failed our check, as it did no better between like cases than predicting no change. On Si its +1/0 levels were on average 0.31 eV too low (28%), and its 0/−1 levels 0.13 eV too high (12%). On SiC those of a C adatom over a second-layer C, which may not be the measured centre, were 2.01 eV too high (62%). Against 46 measured levels of main-group defects in bulk crystals, placed in the middle of such stacks' channels, HSE06 gave a value for 43, and was 0.13 eV off on average (7% of the gap). That missed our marks, but beat predicting no change between like cases. Against 24 measured levels of transition metals placed likewise, HSE06 was 0.18 eV off on average (13% of the gap). That passed our check. Against 9 measured levels in insulators, which are less surely assigned, HSE06 gave a value for 7, and was 0.54 eV off on average (8% of the insulator's calculated gap), mostly too low. That missed our marks, but beat predicting no change between like cases. Against 36 measured valence offsets at insulators, HSE06 was 0.73 eV off on average (36% of their size), mostly too low. That missed our marks, but beat predicting no change between like cases. HSE06's isotropic hyperfine couplings were a median of 22% from 9 measured ones. That missed our marks, but beat predicting no change between like cases. For monoclinic HfO₂(001) on amorphous SiO₂, the HSE06 barrier for holes from monoclinic HfO₂ into amorphous SiO₂, as a mean over its interfaces, is 0.44 eV (43%) under the median of 2 laboratories' measurements."], "members": [{"member": "at a depth of -0.2 Å (O227, which was bonded to two Hf and one Si)", "note": "In HSE06 these two charges are never the lowest together. In HSE06's charge +5, +4, +3 and +1 the passivated vacancy has moved or spread, by the test that the bare one has. Such a charge's energies and levels include that rearrangement. Bare: In r²SCAN the search found a lower electronic state for charge −2, whose energy is given without a relaxation of its own. Bare: In HSE06's charge +2 every held start rebonded, so that the defect left the site at which it was made, or spread into the glass. A level to a charge that stayed includes that rearrangement, which needn't be undone when the carrier returns. Bare: In charge +2 the atoms ended in different forms in HSE06 and r²SCAN, so part of their difference is one of structure. With the passivant: In HSE06 the search found a lower electronic state for charge +3, whose energy is given without a relaxation of its own. With the passivant: In r²SCAN the search found a lower electronic state for charge +3, whose energy is given without a relaxation of its own. With the passivant: In HSE06 these atoms have left their sites in the clean stack, by up to 2.5 Å: in charge +5 and +4, N268, O138, O233, O244 and O249; in charge +3, N268, O138, O233 and O244; in charge +2, O138, O233 and O244; in charge +1, O138. The energies and levels of such a charge include that rearrangement. With the passivant: In HSE06's charge +5 the stack has rebonded well beyond the defect, and an atom over 5 Å away has moved by over 1 Å. Its energy and levels include that rearrangement. ", "HSE06": 3.02, "HISS": 3.44, "TASK": 2.67, "r²SCAN": 2.02}, {"member": "at a depth of 0.6 Å (O266, which was bonded to one Hf and one Si)", "note": "In HSE06 these two charges are never the lowest together. In HSE06's charge +5 the passivant has left the vacancy's neighbours, and bonds only to O138 and O255. That charge's energies and levels are those of the open vacancy with the passivant beside it. In HSE06's charge +1 the passivated vacancy has moved or spread, by the test that the bare one has. Such a charge's energies and levels include that rearrangement. Bare: In charge −1 the atoms ended in different forms in HSE06 and r²SCAN, so part of their difference is one of structure. With the passivant: In HSE06 these atoms have left their sites in the clean stack, by up to 2.5 Å: in charge +4, +3 and +2, N268; in charge +1, N268 and O255. The energies and levels of such a charge include that rearrangement. ", "HSE06": 3.3, "HISS": 3.77, "TASK": 2.36, "r²SCAN": 2.34}], "agreement": {"margin": 0.05, "HISS against HSE06": {"on_each_member's_sign": {"agree": 2, "disagree": 0}, "on_each_pair's_order": {"agree": 1, "disagree": 0}, "mean_difference": 0.445, "mean_absolute_difference_as_percent_of_the_mean_size": 14.1, "mean_absolute_difference_in_changes_between_members_as_percent_of_their_mean_size": 17.9}, "TASK against HSE06": {"on_each_member's_sign": {"agree": 2, "disagree": 0}, "on_each_pair's_order": {"agree": 0, "disagree": 1}, "mean_difference": -0.645, "mean_absolute_difference_as_percent_of_the_mean_size": 20.4, "mean_absolute_difference_in_changes_between_members_as_percent_of_their_mean_size": 210.7}, "r²SCAN against HSE06": {"on_each_member's_sign": {"agree": 2, "disagree": 0}, "on_each_pair's_order": {"agree": 1, "disagree": 0}, "mean_difference": -0.98, "mean_absolute_difference_as_percent_of_the_mean_size": 31.0, "mean_absolute_difference_in_changes_between_members_as_percent_of_their_mean_size": 14.3}}}, {"quantity": "the level +1/−1 with the passivant, in eV over the valence edge of monoclinic HfO₂", "methods_and_checks": ["Plane-wave PAW DFT, with waves that fade out about a cutoff of 510 eV and end at 561, the one k-point (¼, ¼, ¼) and 0.01 eV of Gaussian smearing. The meta-GGA r²SCAN and the screened hybrid HSE06 each relaxed all the atoms, at a fixed lattice. The learned potential PET-MAD proposed the forms. Each defect is in its lowest held charge, and a group such as OH is whole unless a note says otherwise. A layer's band edges are calculated apart, in the same functional on a k-mesh, and lined up by the potential at its inner atoms. They are the bulk material's, and lack a thin layer's confinement, though a monolayer's are those of the lone sheet. A crystal's have r²SCAN's shift from spin–orbit coupling, which nothing else has, and a glass's lie in the tails of its bands. Against 10 measured activation energies of H₂'s reaction with dangling bonds and of the H's loss, with zero-point terms, HSE06 was 0.35 eV off on average (16% of their size). That missed our marks, but beat predicting no change between like cases. The others' mean misses were: HISS 0.36 eV (17%), r²SCAN 0.39 eV (18%). At the Si and Ge of a channel, its barriers counted from H₂ in the gas were on average 0.33 eV too low (21%), and its energies to free an H atom 0.48 eV too high (18%). Some of the measured barriers count from H₂ dissolved in the oxide, which could move that first error by 0.1 eV (6%) either way. Those are all in Si, SiGe, SiC or SiO₂, and no other material's, passivant's or step's energy was checked. r²SCAN's anharmonic X–H stretches were on average 2.6% from 12 measured ones, some of them on free surfaces. That failed our check, as it did no better between like cases than predicting no change. Against 10 measured levels of dangling bonds at Si and SiC under SiO₂, HSE06 was 0.58 eV off on average (28% of the gap). That failed our check, as it did no better between like cases than predicting no change. On Si its +1/0 levels were on average 0.31 eV too low (28%), and its 0/−1 levels 0.13 eV too high (12%). On SiC those of a C adatom over a second-layer C, which may not be the measured centre, were 2.01 eV too high (62%). Against 46 measured levels of main-group defects in bulk crystals, placed in the middle of such stacks' channels, HSE06 gave a value for 43, and was 0.13 eV off on average (7% of the gap). That missed our marks, but beat predicting no change between like cases. Against 24 measured levels of transition metals placed likewise, HSE06 was 0.18 eV off on average (13% of the gap). That passed our check. Against 9 measured levels in insulators, which are less surely assigned, HSE06 gave a value for 7, and was 0.54 eV off on average (8% of the insulator's calculated gap), mostly too low. That missed our marks, but beat predicting no change between like cases. Against 36 measured valence offsets at insulators, HSE06 was 0.73 eV off on average (36% of their size), mostly too low. That missed our marks, but beat predicting no change between like cases. HSE06's isotropic hyperfine couplings were a median of 22% from 9 measured ones. That missed our marks, but beat predicting no change between like cases. For monoclinic HfO₂(001) on amorphous SiO₂, the HSE06 barrier for holes from monoclinic HfO₂ into amorphous SiO₂, as a mean over its interfaces, is 0.44 eV (43%) under the median of 2 laboratories' measurements."], "members": [{"member": "at a depth of -0.2 Å (O227, which was bonded to two Hf and one Si)", "note": "In HSE06's charge +5, +4, +3 and +1 the passivated vacancy has moved or spread, by the test that the bare one has. Such a charge's energies and levels include that rearrangement. Bare: In r²SCAN the search found a lower electronic state for charge −2, whose energy is given without a relaxation of its own. Bare: In HSE06's charge +2 every held start rebonded, so that the defect left the site at which it was made, or spread into the glass. A level to a charge that stayed includes that rearrangement, which needn't be undone when the carrier returns. Bare: In charge +2 the atoms ended in different forms in HSE06 and r²SCAN, so part of their difference is one of structure. With the passivant: In HSE06 the search found a lower electronic state for charge +3, whose energy is given without a relaxation of its own. With the passivant: In r²SCAN the search found a lower electronic state for charge +3, whose energy is given without a relaxation of its own. With the passivant: In HSE06 these atoms have left their sites in the clean stack, by up to 2.5 Å: in charge +5 and +4, N268, O138, O233, O244 and O249; in charge +3, N268, O138, O233 and O244; in charge +2, O138, O233 and O244; in charge +1, O138. The energies and levels of such a charge include that rearrangement. With the passivant: In HSE06's charge +5 the stack has rebonded well beyond the defect, and an atom over 5 Å away has moved by over 1 Å. Its energy and levels include that rearrangement. ", "HSE06": 2.59, "HISS": 3.14, "TASK": 2.11, "r²SCAN": 1.73}, {"member": "at a depth of 0.6 Å (O266, which was bonded to one Hf and one Si)", "note": "In HSE06's charge +5 the passivant has left the vacancy's neighbours, and bonds only to O138 and O255. That charge's energies and levels are those of the open vacancy with the passivant beside it. In HSE06's charge +1 the passivated vacancy has moved or spread, by the test that the bare one has. Such a charge's energies and levels include that rearrangement. Bare: In charge −1 the atoms ended in different forms in HSE06 and r²SCAN, so part of their difference is one of structure. With the passivant: In HSE06 these atoms have left their sites in the clean stack, by up to 2.5 Å: in charge +4, +3 and +2, N268; in charge +1, N268 and O255. The energies and levels of such a charge include that rearrangement. ", "HSE06": 2.8, "HISS": 3.4, "TASK": 1.94, "r²SCAN": 1.93}], "agreement": {"margin": 0.05, "HISS against HSE06": {"on_each_member's_sign": {"agree": 2, "disagree": 0}, "on_each_pair's_order": {"agree": 1, "disagree": 0}, "mean_difference": 0.575, "mean_absolute_difference_as_percent_of_the_mean_size": 21.3, "mean_absolute_difference_in_changes_between_members_as_percent_of_their_mean_size": 23.8}, "TASK against HSE06": {"on_each_member's_sign": {"agree": 2, "disagree": 0}, "on_each_pair's_order": {"agree": 0, "disagree": 1}, "mean_difference": -0.67, "mean_absolute_difference_as_percent_of_the_mean_size": 24.9, "mean_absolute_difference_in_changes_between_members_as_percent_of_their_mean_size": 181.0}, "r²SCAN against HSE06": {"on_each_member's_sign": {"agree": 2, "disagree": 0}, "on_each_pair's_order": {"agree": 1, "disagree": 0}, "mean_difference": -0.865, "mean_absolute_difference_as_percent_of_the_mean_size": 32.1, "mean_absolute_difference_in_changes_between_members_as_percent_of_their_mean_size": 4.8}}}, {"quantity": "the level 0/−1 with the passivant, in eV over the valence edge of monoclinic HfO₂", "methods_and_checks": ["Plane-wave PAW DFT, with waves that fade out about a cutoff of 510 eV and end at 561, the one k-point (¼, ¼, ¼) and 0.01 eV of Gaussian smearing. The meta-GGA r²SCAN and the screened hybrid HSE06 each relaxed all the atoms, at a fixed lattice. The learned potential PET-MAD proposed the forms. Each defect is in its lowest held charge, and a group such as OH is whole unless a note says otherwise. A layer's band edges are calculated apart, in the same functional on a k-mesh, and lined up by the potential at its inner atoms. They are the bulk material's, and lack a thin layer's confinement, though a monolayer's are those of the lone sheet. A crystal's have r²SCAN's shift from spin–orbit coupling, which nothing else has, and a glass's lie in the tails of its bands. Against 10 measured activation energies of H₂'s reaction with dangling bonds and of the H's loss, with zero-point terms, HSE06 was 0.35 eV off on average (16% of their size). That missed our marks, but beat predicting no change between like cases. The others' mean misses were: HISS 0.36 eV (17%), r²SCAN 0.39 eV (18%). At the Si and Ge of a channel, its barriers counted from H₂ in the gas were on average 0.33 eV too low (21%), and its energies to free an H atom 0.48 eV too high (18%). Some of the measured barriers count from H₂ dissolved in the oxide, which could move that first error by 0.1 eV (6%) either way. Those are all in Si, SiGe, SiC or SiO₂, and no other material's, passivant's or step's energy was checked. r²SCAN's anharmonic X–H stretches were on average 2.6% from 12 measured ones, some of them on free surfaces. That failed our check, as it did no better between like cases than predicting no change. Against 10 measured levels of dangling bonds at Si and SiC under SiO₂, HSE06 was 0.58 eV off on average (28% of the gap). That failed our check, as it did no better between like cases than predicting no change. On Si its +1/0 levels were on average 0.31 eV too low (28%), and its 0/−1 levels 0.13 eV too high (12%). On SiC those of a C adatom over a second-layer C, which may not be the measured centre, were 2.01 eV too high (62%). Against 46 measured levels of main-group defects in bulk crystals, placed in the middle of such stacks' channels, HSE06 gave a value for 43, and was 0.13 eV off on average (7% of the gap). That missed our marks, but beat predicting no change between like cases. Against 24 measured levels of transition metals placed likewise, HSE06 was 0.18 eV off on average (13% of the gap). That passed our check. Against 9 measured levels in insulators, which are less surely assigned, HSE06 gave a value for 7, and was 0.54 eV off on average (8% of the insulator's calculated gap), mostly too low. That missed our marks, but beat predicting no change between like cases. Against 36 measured valence offsets at insulators, HSE06 was 0.73 eV off on average (36% of their size), mostly too low. That missed our marks, but beat predicting no change between like cases. HSE06's isotropic hyperfine couplings were a median of 22% from 9 measured ones. That missed our marks, but beat predicting no change between like cases. For monoclinic HfO₂(001) on amorphous SiO₂, the HSE06 barrier for holes from monoclinic HfO₂ into amorphous SiO₂, as a mean over its interfaces, is 0.44 eV (43%) under the median of 2 laboratories' measurements."], "members": [{"member": "at a depth of -0.2 Å (O227, which was bonded to two Hf and one Si)", "note": "In HSE06 these two charges are never the lowest together. In HSE06's charge +5, +4, +3 and +1 the passivated vacancy has moved or spread, by the test that the bare one has. Such a charge's energies and levels include that rearrangement. Bare: In r²SCAN the search found a lower electronic state for charge −2, whose energy is given without a relaxation of its own. Bare: In HSE06's charge +2 every held start rebonded, so that the defect left the site at which it was made, or spread into the glass. A level to a charge that stayed includes that rearrangement, which needn't be undone when the carrier returns. Bare: In charge +2 the atoms ended in different forms in HSE06 and r²SCAN, so part of their difference is one of structure. With the passivant: In HSE06 the search found a lower electronic state for charge +3, whose energy is given without a relaxation of its own. With the passivant: In r²SCAN the search found a lower electronic state for charge +3, whose energy is given without a relaxation of its own. With the passivant: In HSE06 these atoms have left their sites in the clean stack, by up to 2.5 Å: in charge +5 and +4, N268, O138, O233, O244 and O249; in charge +3, N268, O138, O233 and O244; in charge +2, O138, O233 and O244; in charge +1, O138. The energies and levels of such a charge include that rearrangement. With the passivant: In HSE06's charge +5 the stack has rebonded well beyond the defect, and an atom over 5 Å away has moved by over 1 Å. Its energy and levels include that rearrangement. ", "HSE06": 2.17, "HISS": 2.84, "TASK": 1.56, "r²SCAN": 1.44}, {"member": "at a depth of 0.6 Å (O266, which was bonded to one Hf and one Si)", "note": "In HSE06 these two charges are never the lowest together. In HSE06's charge +5 the passivant has left the vacancy's neighbours, and bonds only to O138 and O255. That charge's energies and levels are those of the open vacancy with the passivant beside it. In HSE06's charge +1 the passivated vacancy has moved or spread, by the test that the bare one has. Such a charge's energies and levels include that rearrangement. Bare: In charge −1 the atoms ended in different forms in HSE06 and r²SCAN, so part of their difference is one of structure. With the passivant: In HSE06 these atoms have left their sites in the clean stack, by up to 2.5 Å: in charge +4, +3 and +2, N268; in charge +1, N268 and O255. The energies and levels of such a charge include that rearrangement. ", "HSE06": 2.3, "HISS": 3.02, "TASK": 1.52, "r²SCAN": 1.53}], "agreement": {"margin": 0.05, "HISS against HSE06": {"on_each_member's_sign": {"agree": 2, "disagree": 0}, "on_each_pair's_order": {"agree": 1, "disagree": 0}, "mean_difference": 0.695, "mean_absolute_difference_as_percent_of_the_mean_size": 31.1, "mean_absolute_difference_in_changes_between_members_as_percent_of_their_mean_size": 38.5}, "TASK against HSE06": {"on_each_member's_sign": {"agree": 2, "disagree": 0}, "on_each_pair's_order": {"agree": 0, "disagree": 0, "too_close_to_tell": 1}, "mean_difference": -0.695, "mean_absolute_difference_as_percent_of_the_mean_size": 31.1, "mean_absolute_difference_in_changes_between_members_as_percent_of_their_mean_size": 130.8}, "r²SCAN against HSE06": {"on_each_member's_sign": {"agree": 2, "disagree": 0}, "on_each_pair's_order": {"agree": 1, "disagree": 0}, "mean_difference": -0.75, "mean_absolute_difference_as_percent_of_the_mean_size": 33.6, "mean_absolute_difference_in_changes_between_members_as_percent_of_their_mean_size": 30.8}}}]}